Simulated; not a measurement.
{"formula": "GaSe2", "space_group": "Pm", "property": "refractive index and optical absorption", "method": {"name": "r²SCAN+rVV10 by independent particles, moved to HSE06's gap, without excitons, local fields, phonons or spin–orbit coupling", "program": "dft", "known_error": "In our tests on 54 crystals with direct gaps over 1.2 eV, it missed the refractive index measured below the gap by 3% on average, while Abbe numbers were about a quarter too high, and absorption near the edge was often only half the measured."}, "notes": ["Coordinates of k are in the reciprocal axes of the conventional cell."], "caution": "Some of these results are doubtful; see the notes after them.", "values": {"refractive_index_at_long_wavelengths": 2.81, "electronic_permittivity": 7.92, "refractive_index_at_589_nm": 3.03, "refractive_index_at_589_nm_by_polarisation": {"along b": 2.74, "at 35° from a": 2.86, "at 48° from c": 3.44}, "birefringence_at_long_wavelengths": 0.412, "birefringence_at_589_nm": 0.698, "abbe_number": null, "onset_of_direct_absorption_at_1_per_μm_eV": 1.04, "onset_above_band_gap_eV": 0.25, "onset_of_direct_absorption_at_10_per_μm_eV": 2.94, "direct_absorption_at_589_nm_per_μm": 1.1, "efficiency_of_an_ideal_solar_cell_0.5_μm_thick_by_direct_absorption_percent": 19.6}, "structure": {"cell": {"a": 5.867, "b": 3.723, "c": 7.082, "beta": 102.98}, "sites": [["Ga", "1a", 0, 0, 0], ["Ga", "1b", 0.2765, 0.5, 0.7404], ["Se", "1a", 0.2922, 0, 0.4964], ["Se", "1a", 0.4132, 0, 0.9957], ["Se", "1a", 0.9043, 0, 0.3063], ["Se", "1b", 0.8606, 0.5, 0.7764]], "relaxed_in": "r²SCAN+rVV10", "starting_structure": "a calculated one from the Alexandria database"}, "ground_state": {"method": "r²SCAN+rVV10", "program": "dft", "energy_above_hull_meV_per_atom": 105, "magnetic_order": "none"}, "notes_on_the_results": {"notes": ["Every transition is moved up by 0.49 eV, which makes the least direct gap 0.88 eV, as in HSE06. The band gap in HSE06 is 0.80 eV, and without phonons nothing is absorbed between the two.", "The transition across r²SCAN+rVV10's least direct gap, at a point near k = (0.16, 0, 0.2), is weak: its Kane energy 2|p|²/m is 0.15 eV, as a mean over polarisations. The first transition at that point whose mean Kane energy is 1 eV or more lies 1.36 eV higher.", "Some polarisation reaches 1 per μm at 0.90 eV, and at 2.59 eV all of them do, a spread of 1.69 eV. The first polarisation lies along b and the last at 17° from a, 90° apart. In between, the strongest absorption falls back to 1.6 per μm, at 2.10 eV.", "Up to 8 eV, the mean ε₂, smoothed by 0.1 eV, has peaks of 0.91 at 1.2 eV, 11 at 3.9 eV, 9.2 at 4.5 eV and 10 at 6.3 eV.", "Light of 589 nm lies above the direct gap, so the index there is the real part of a complex one, which we haven't tested and which can change fast with the wavelength. The mean index rises by 0.3023 from 656 to 486 nm, for an Abbe number of 6.7, which doesn't count, since the crystal absorbs at or near those wavelengths.", "Sunlight (AM1.5G) offers 54.7 mA/cm² above the band gap of 0.80 eV, of which a film 500 nm thick on a mirror, with no reflection at its front, absorbs 42.0 by direct transitions. With only the radiative loss of a perfect absorber with that gap, a film's efficiency would be 19.6%. That is as uncertain as the absorption near the edge.", "The shift exceeds the gap that it corrects, so the strength of the absorption near the edge is uncertain. Local fields would lower the index and the absorption most for light polarised perpendicular to its layers. In our tests on four layered semiconductors, that index less the one within the layers was 0.2 to 0.6 too high, so a large birefringence may be half the real one, and a small one many times too small or of the wrong sign.", "The onsets share the error of HSE06's gap. In our tests on 27 semiconductors to which it gave under 1 eV, HSE06 missed the measured gap by 0.2 eV on average.", "The remaining notes are on the crystal's structure and ground state.", "The crystal's relaxation began in space group P1 with 6 atoms in the primitive cell, and ended within 0.03 Å of the higher symmetry of space group Pm.", "In r²SCAN+rVV10, a gap as narrow as this crystal's is often half the real one, or less."]}, "run_times": {"this_property": ["HSE06 single point with band energies (6 atoms, 105 k-points, bands at 10 k-points): 25 s on 16 vCPUs (AMD EPYC).", "r²SCAN+rVV10 single point with independent-particle optics (6 atoms, 240 k-points, 120-point k-mesh for the optics, 74 bands, k·p interpolation between the k-points): 22 s on 16 vCPUs (AMD EPYC).", "r²SCAN+rVV10 single point with independent-particle optics (6 atoms, 240 k-points, 1 k-point for the optics, 9 empty bands): 15 s on 16 vCPUs (AMD EPYC).", "Together these used 17 vCPU-minutes."]}}